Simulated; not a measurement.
{"formula": "Ba3CaPb2O6", "space_group": "P-3m1", "property": "effective masses", "method": {"name": "r²SCAN without spin–orbit coupling or phonons, as the bare bands' conductivity masses, averaged over each edge's carriers at 300 K", "program": "The DFT code and BoltzTraP2 26.3.1", "known_error": "We have no test on bands as narrow as its holes', whose masses depend strongly on the functional, and whose real carriers often hop as small polarons, while in our tests the electrons' masses of 12 semiconductors were 8% off HSE06's."}, "notes": ["A carrier's mass is the harmonic mean over directions.", "The distance to the next band is the least at one k-point, among the states within 0.1 eV of the edge.", "The remaining notes are on the crystal's structure and ground state.", "The gap in r²SCAN is typically 20 to 30% too narrow, by our tests."], "values": {"electron_mass_mₑ": 0.6, "electron_masses_by_direction_mₑ": {"in the ab plane": 0.5, "along c": 0.97}, "electron_density_of_states_mass_mₑ": 0.95, "effective_density_of_conduction_states_at_300_K_per_cm3": 2.3e+19, "conduction_bottom_at": "K", "distance_to_the_next_conduction_band_eV": 1.78, "hole_mass_mₑ": 3.7, "hole_masses_by_direction_mₑ": {"in the ab plane": 2.8, "along c": 11}, "hole_density_of_states_mass_mₑ": 5.6, "effective_density_of_valence_states_at_300_K_per_cm3": 3.3e+20, "valence_top_at": "Γ", "distance_to_the_next_valence_band_eV": 0.17}, "structure": {"cell": {"a": 6.219, "c": 7.011}, "sites": [["Ba", "1a", 0, 0, 0], ["Ba", "2d", "1/3", "2/3", 0.3925], ["Ca", "1b", 0, 0, 0.5], ["Pb", "2d", "1/3", "2/3", 0.874], ["O", "6i", 0.1709, 0.8291, 0.6978]], "relaxed_in": "r²SCAN", "starting_structure": "a calculated one from the Alexandria database"}, "ground_state": {"method": "r²SCAN", "program": "dft", "energy_above_hull_meV_per_atom": 18, "magnetic_order": "none"}, "run_times": {"this_property": ["r²SCAN single point with band energies (12 atoms, 4×4×4 k-mesh, bands at 38 k-points): 11 s on 4 vCPUs (AMD EPYC).", "r²SCAN single point with band energies, 4 runs (12 atoms, 4×4×4 k-mesh): from 6 s (bands at 215 k-points) to 16 s (bands at 320 k-points) on 16 vCPUs, summing to 38 s.", "BoltzTraP2, band interpolation and Boltzmann transport (12 atoms, 7 bands, 393 irreducible k-points): 5 s on 4 vCPUs (AMD EPYC).", "Together these used 11 vCPU-minutes."]}}